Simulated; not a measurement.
{"formula": "ScPtP", "space_group": "P-62m", "property": "optical response and colour of a metal", "method": {"name": "r²SCAN", "program": "dft", "known_error": "In our tests on 21 metals, its reflectance near 633 nm missed the measured one by 4 percentage points in the median, but by 19 to 28 in copper, TiN and AuAl₂, and in an earlier test by 38 in VN."}, "notes": ["The spectrum is that of independent particles, without local fields or spin–orbit coupling. The free electrons' damping isn't calculated, but taken as 0.1 eV. The transitions between bands are smeared by 0.1 eV, and their lifetimes, which would smooth peaks and dips, are left out.", "A reflectance is a flat surface's at normal incidence, and the colour is that of its mirror reflection in daylight. They and ε are means over polarisations. The film is free-standing and has that mean ε, and the sunlight is AM1.5G. The sphere is far smaller than the wavelength, and a value for a range is a mean over photon energy. The dip is the lowest clear local minimum from 390 to 750 nm, and its place is only rough.", "The lowest plasmon is taken as the first energy at which ε₁ rises through zero with an ε₂ under 2, or under 5 if that zero is sharp. The strongest peak of energy loss can lie far higher. Over 8 eV ε₁ often grazes zero, so the plasmon can be many eV wide, and another zero could have counted. Its energy hasn't been tested against measurement."], "caution": "The crystal's structure or ground state is in some doubt; see the notes after the results.", "structure": {"cell": {"a": 6.571, "c": 3.824}, "sites": [["Sc", "3f", 0.4026, 0, 0], ["Pt", "3g", 0.7278, 0, 0.5], ["P", "1a", 0, 0, 0], ["P", "2d", "1/3", "2/3", 0.5]], "relaxed_in": "r²SCAN", "starting_structure": "a calculated one from the Open Quantum Materials Database"}, "values": {"unscreened_plasma_energy_of_free_electrons_eV": 1.56, "least_unscreened_plasma_energy_over_polarisations_eV": 1.35, "polarisation_of_plasmon_and_onset": "along c", "lowest_plasmon_eV": 18.11, "interband_onset_eV": null, "reflectance_percent": {"450 nm": 46, "550 nm": 46, "633 nm": 46, "650 nm": 46}, "permittivity_at_633_nm": {"ε1": 9.7, "ε2": 17}, "dip_in_reflectance": {"wavelength_nm": 560, "reflectance_percent": 46}, "interband_ε2": {"0.5 eV": 32, "0.75 eV": 19, "1 eV": 16, "1.25 eV": 28, "1.5 eV": 24, "2 eV": 17, "3 eV": 13, "5 eV": 8.9}, "colour_CIELAB": {"L*": 74, "a*": -2, "b*": 1, "C*": 2}, "sunlight_absorbed_by_an_opaque_piece_percent": 51, "daylight_through_a_10_nm_film_percent": 24, "width_of_hyperbolic_range_eV": 0.0, "absorption_of_a_small_sphere_in_water_um2_per_um3": {"400 to 700 nm": 12, "700 to 1350 nm": 3.9}, "mean_interband_ε2_from_800_to_2500_nm": 23}, "ground_state": {"method": "r²SCAN", "program": "dft", "energy_above_hull_meV_per_atom": 21, "magnetic_order": "none"}, "notes_on_the_results": {"notes": ["The free electrons' plasma energy is 1.56 eV (1.4 across c and 1.9 along c). The plasmon is given for light polarised along c, where the crystal conducts best. That polarisation's ε₁ first rises through zero at 0.23 eV, but with an ε₂ of 54 that is too damped to count as a plasmon. The lowest zero that is sharp, or has little loss, is the plasmon at 18.11 eV.", "Up to 8 eV, the mean ε₂ of the transitions between bands has local peaks of 29 at 1.3 eV and 8.6 at 7.4 eV. For light polarised along c, the ε₂ of the transitions between bands is already over 1 at 0.3 eV, the lowest energy that is looked at, so no onset is given. A clear window, in which it stays under 1 just above the plasmon, is looked for only where the plasmon lies under 5 eV.", "At 633 nm, depending on the polarisation, it reflects 45% across c and 49% along c, a contrast of 4 points.", "The absorption of a small sphere of it in water has no strong, clear peak between 0.5 and 5 eV, but rises to 47 μm² per μm³ by 5 eV. The sphere's plasmon needs ε₁ near −3.5 and a small ε₂.", "From 4.46 eV to 4.97 eV, ε₁ is negative for one polarisation and positive for another, and that is the widest of several such stretches. But to count as hyperbolic it has to be larger in size than ε₂ in both, and no such range is 0.05 eV wide. Within that stretch it comes nearest at 4.84 eV, where ε is −0.39 + 10i across c and 2.0 + 8.3i along c.", "The remaining notes are on the crystal's structure and ground state.", "The crystal lies 21 meV per atom above another structure of this formula, one from the Materials Project in space group Pnma.", "Spin–orbit coupling takes the ground state's density of states at the Fermi level from 0.13 to 0.16 per eV per atom."]}, "run_times": {"this_property": ["r²SCAN single point with independent-particle optics (9 atoms, 539 k-points, 126 bands, k·p interpolation between the k-points): 73 s on 4 vCPUs (Intel Xeon)."]}}